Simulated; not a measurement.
{"formula": "MgTiPtCu", "space_group": "F-43m", "property": "plasma frequency and Fermi velocity", "method": {"name": "r²SCAN", "program": "The DFT code and BoltzTraP2 26.3.1", "known_error": "In our tests on 28 metals, its plasma frequencies missed the measured ones by 13% in the median and were mostly too high, most of all in the magnets Fe and FeSn, at 1.7 and 2.6 times the measured."}, "notes": ["BoltzTraP2 interpolated the bands from 120 irreducible k-points. The sums over the Fermi surface are at 300 K, without spin–orbit coupling. The plasma frequency is Drude's, unscreened. All electrons are taken to have one mean free path λ, which isn't calculated. Correlations that make electrons heavier are left out."], "structure": {"cell": {"a": 6.215}, "sites": [["Mg", "4a", 0, 0, 0], ["Ti", "4b", 0.5, 0.5, 0.5], ["Pt", "4c", 0.25, 0.25, 0.25], ["Cu", "4d", 0.75, 0.75, 0.75]], "relaxed_in": "r²SCAN", "starting_structure": "a calculated one from the Alexandria database"}, "values": {"plasma_frequency_eV": 4.13, "rms_fermi_velocity_1e5_m_per_s": 3.66, "resistivity_times_mean_free_path_1e-16_ohm_m2": 10.7}, "ground_state": {"method": "r²SCAN", "program": "dft", "energy_above_hull_meV_per_atom": 32, "magnetic_order": "none"}, "notes_on_the_results": {"notes": ["On their own k-mesh, these sums have 0.73 states per eV and atom at the Fermi level."]}, "run_times": {"this_property": ["r²SCAN single point with band energies, 3 runs (4 atoms, 9×9×9 k-mesh): from 8 s (bands at 56 k-points) to 11 s (bands at 320 k-points) on 4 vCPUs (AMD EPYC), summing to 28 s.", "BoltzTraP2, band interpolation and Boltzmann transport, 2 runs (4 atoms, 3 bands): 5 s (56 irreducible k-points) and 5 s (120 irreducible k-points) on 4 vCPUs (AMD EPYC).", "Together these used 2.5 vCPU-minutes."]}}